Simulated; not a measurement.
{"formula": "ScCoBi", "space_group": "F-43m", "property": "magnetic moments under pressure", "method": {"name": "r²SCAN, from cells of slightly less and more volume with the shape and atoms relaxed, at 0 K", "program": "dft", "known_error": "In our tests of r²SCAN on three strongly magnetic metals, the net moment's fall with pressure was within 12% of the measured one in two of them, but three times too small in YFe₂, and in 29 crystals whose d ln m/d ln V was 1 or more, another meta-GGA found no magnetic order in half, and typically differed by a factor of two in the rest."}, "notes": ["The values leave out spin–orbit coupling.", "The remaining notes are on the crystal's structure and ground state.", "r²SCAN puts the magnetic metals Cr, Fe and Co too low in energy beside many of their compounds, so one that has been made can seem unstable, most of all where that element is among its competing phases.", "r²SCAN can give a metal moments that are too large, or that the real one lacks, and can choose the wrong order."], "caution": "The crystal's structure or ground state is in some doubt; see the notes after the results.", "values": {"log_moment_slope_with_log_volume": 2.33, "hydrostatic_bulk_modulus_GPa": 83.0}, "structure": {"cell": {"a": 6.249}, "sites": [["Sc", "4a", 0, 0, 0], ["Co", "4c", 0.25, 0.25, 0.25], ["Bi", "4b", 0.5, 0.5, 0.5]], "relaxed_in": "r²SCAN", "starting_structure": "a calculated one from the Open Quantum Materials Database"}, "ground_state": {"method": "r²SCAN", "program": "dft", "energy_above_hull_meV_per_atom": 230, "magnetic_order": "antiferromagnetic"}, "notes_on_the_results": {"notes": ["With 2% less and more volume (steps of 0.02 in ln V), and the shape and atoms relaxed, in the same magnetic order, the pressure changes by +1.73 and −1.59 GPa, which is a bulk modulus of 83.0 GPa.", "The integral of the spin density's size, which is 0.48 μB per atom, changes by −4.88% when squeezed and by +4.44% when stretched, so d ln m/d ln V is 2.33.", "The remaining notes are on the crystal's structure and ground state.", "In its magnetic order, a distortion strains the crystal by up to 0.3%, which is averaged out in the structure that is given."]}, "run_times": {"this_property": ["r²SCAN relaxation in a fixed cell, 5 runs (12 atoms, 392 k-points, spin-polarised, 1 step): 40 to 66 s each on 16 vCPUs (Intel Xeon), summing to 4.4 min."]}}